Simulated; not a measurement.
{"formula": "Ti4Mn3Ru", "space_group": "Pmmm", "property": "electric field gradients and quadrupole couplings", "method": {"name": "r²SCAN", "program": "dft", "known_error": "In our tests on 74 crystals, none a known magnet or with a U, 83 quadrupole couplings lay typically 10% from the measured ones, but small ones can be far off, and in four salts with nearly degenerate d orbitals Fe's Mössbauer splittings were mostly 1.6 to 3 times too large."}, "notes": ["The gradients are for atoms at rest. Vzz is the tensor's principal value of largest size. A coupling is the size of eQVzz/h, for the isotope's tabulated quadrupole moment Q (Stone, IAEA, INDC(NDS)-0833, 2021). A site's number counts its element's sites in the structure's order.", "The gradients are those of the magnetic state, whose order, uneven filling of the orbitals or slight distortion can give a site a gradient or an asymmetry that the structure's symmetry forbids. Where it makes a site's atoms differ, the largest is given. An NQR line leaves out the hyperfine field of that order, which would split it.", "The remaining notes are on the crystal's structure and ground state.", "r²SCAN can give a metal moments that are too large, or that the real one lacks, and can choose the wrong order."], "caution": "Some of these results are doubtful; see the notes after them.", "values": {"sites": {"Ti1": {"Vzz_1e21_V_per_m2": 0.74, "asymmetry": 0.1, "isotope": "49Ti", "quadrupole_coupling_size_MHz": 4.43, "highest_NQR_line_MHz": 0.949}, "Ti2": {"Vzz_1e21_V_per_m2": -1.03, "asymmetry": 0.01, "isotope": "49Ti", "quadrupole_coupling_size_MHz": 6.16, "highest_NQR_line_MHz": 1.32}, "Ti3": {"Vzz_1e21_V_per_m2": 0.27, "asymmetry": 0.25, "isotope": "49Ti", "quadrupole_coupling_size_MHz": 1.59, "highest_NQR_line_MHz": 0.339}, "Mn1": {"Vzz_1e21_V_per_m2": 0.37, "asymmetry": 0.31, "Vzz_axis": "along a", "isotope": "55Mn", "quadrupole_coupling_size_MHz": 2.99, "highest_NQR_line_MHz": 0.88}, "Mn2": {"Vzz_1e21_V_per_m2": -0.07, "asymmetry": 0.56, "Vzz_axis": "along a", "isotope": "55Mn", "quadrupole_coupling_size_MHz": 0.551, "highest_NQR_line_MHz": 0.157}, "Ru": {"Vzz_1e21_V_per_m2": -0.53, "asymmetry": 0.61, "isotope": "101Ru", "quadrupole_coupling_size_MHz": 5.94, "highest_NQR_line_MHz": 1.68}}}, "structure": {"cell": {"a": 3.04, "b": 4.278, "c": 8.601}, "sites": [["Ti", "1a", 0, 0, 0], ["Ti", "1c", 0, 0, 0.5], ["Ti", "2r", 0, 0.5, 0.2498], ["Mn", "1f", 0.5, 0.5, 0], ["Mn", "2s", 0.5, 0, 0.2437], ["Ru", "1h", 0.5, 0.5, 0.5]], "relaxed_in": "r²SCAN", "starting_structure": "a calculated one from the Alexandria database"}, "ground_state": {"method": "r²SCAN", "program": "dft", "energy_above_hull_meV_per_atom": 1, "magnetic_order": "ferrimagnetic"}, "notes_on_the_results": {"notes": ["At Mn1, a coarser mesh of k-points changes the gradient by 7%.", "At Mn2, a coarser mesh of k-points changes the gradient by 12%.", "By Löwdin's projections, Mn1's d orbitals hold 5.88 electrons, and dxy + dx²−y² − (dxz + dyz)/2 − dz² is −0.03, with z along the axis of Vzz; Mn2's d orbitals hold 5.94 electrons, and dxy + dx²−y² − (dxz + dyz)/2 − dz² is +0.02, with z along the axis of Vzz. These counts move charge from anions to cations, so they compare only between sites with like neighbours, and to about 0.03 electron. A positive imbalance makes Vzz more positive, but uneven p orbitals, which aren't counted, often outweigh it.", "At Ti1, Ti2, Ti3 and Ru, a coarser mesh of k-points may change the gradient by up to a quarter, or by 0.04 × 10²¹ V/m² where it is small."]}, "run_times": {"this_property": ["r²SCAN single point with electric field gradients, 2 runs (8 atoms, spin-polarised): 2.5 min (1,650 k-points) and 3.4 min (3,458 k-points) on 16 vCPUs (Intel Xeon).", "r²SCAN single point (8 atoms, 800 k-points, spin-polarised): 58 s on 16 vCPUs (Intel Xeon).", "Together these used 1.8 vCPU-hours."]}}